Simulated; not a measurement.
{"series": "Wet etching by HCl, with 3 further water molecules: Sn(OH)–OSn(OH)₂CH₃, with OH or CH₃ on the centre", "what_changes": "the number of CH₃ groups on the centre", "about": "These values are gathered from the members' own records, and the series may have further members that aren't given here. A pair of members is compared in the methods that have both. The methods disagree on it if two put it in opposite orders, each by more than any stated margin, and it's otherwise too close to tell if one is within that margin. Signs are counted likewise. A percentage is null where the mean size is within the margin. Agreement between methods doesn't show that they're right.", "quantities": [{"quantity": "the free-energy barrier at 25 °C, in kJ/mol, as the largest rise from the separate reactants, their complex or an intermediate", "methods_and_checks": ["Each cluster is a free molecule, whose name gives the bond that breaks after a dash, or as atoms 1 and 2 of its SMILES, and one step's rate isn't a film's etch rate. The functionals' values are def2-TZVPD single points by PySCF 2.15.1, in SMD water unless another continuum is named, on B3LYP-D4's structures, which a learned potential proposed, and with B3LYP-D4's vibrations. Any CCSD(T) is Psi4 1.11's DLPNO, with MP2's correction to the basis limit and ωB97M-V's solvation. The separate reactants are the cluster alone, and the etchant with its waters, each at 1 mol/L but for water, which is pure. Every method's barrier is along the path whose top is the lowest found by ωB97M-V, though it may start from a minimum beside that path, and every method's highest free energy is on that same path, which needn't be the lowest by the other methods. These calculations missed their check against measurements. ωB97M-V's barriers are 13 kJ/mol (17%) off on average for molecules in water, and order 49 of 53 clearly different pairs rightly, but its differences are about as far off as the measured ones are large. Against films' etch rates it's 27 kJ/mol (30%) off for Si, Ge and their compounds, and 44 (54%) too low for metals' oxides. It orders only 24 of 35 clear pairs of films rightly, and wrongly makes nitride faster than silica in dilute HF, and Ge slower than Si in H₂O₂.", "A metal starts with at most four neighbours here, fewer than it has in many solids, and so may react far more easily than its film. Its levels include its uptake of water, which is taken to be fast, so they aren't like for like with a nonmetal's. It can take up only the case's own few waters, which it shares with any second metal, so it may still have too few.", "The etchant's parts start together, and the cost of bringing them together from a dilute bath is left out."], "members": [{"member": "Sn(OH)₃–OSn(OH)₂CH₃", "note": "Binding first. Its zero leaves out the coming together of Cl⁻ and H₃O⁺ from a dilute bath, whose free energy is +22 kJ/mol by ωB97M-V at 1 mol/L, from three waters round each.", "ωB97M-V": 35.5, "PBE0-D3(BJ)": 34.5, "r²SCAN-D4": 33.5, "LC-ωPBE-D3(BJ)": 34.2, "ωB97M-V in C-PCM": 34.0}, {"member": "Sn(CH₃)(OH)₂–OSn(OH)₂CH₃", "note": "Binding first. Its zero leaves out the coming together of Cl⁻ and H₃O⁺ from a dilute bath, whose free energy is +22 kJ/mol by ωB97M-V at 1 mol/L, from three waters round each. Its record lists a doubt.", "ωB97M-V": 17.9, "PBE0-D3(BJ)": 20.0, "r²SCAN-D4": 19.2, "LC-ωPBE-D3(BJ)": 16.3, "ωB97M-V in C-PCM": 19.0}, {"member": "Sn(CH₃)₂(OH)–OSn(OH)₂CH₃", "note": "Binding first. Its zero leaves out the coming together of Cl⁻ and H₃O⁺ from a dilute bath, whose free energy is +22 kJ/mol by ωB97M-V at 1 mol/L, from three waters round each. Its record lists a doubt.", "ωB97M-V": 22.5, "PBE0-D3(BJ)": 19.9, "r²SCAN-D4": 23.4, "LC-ωPBE-D3(BJ)": 24.1, "ωB97M-V in C-PCM": 31.0}], "agreement": {"margin": 4.0, "all methods": {"on_each_member's_sign": {"agree": 3, "disagree": 0}, "on_each_pair's_order": {"agree": 1, "disagree": 0, "too_close_to_tell": 2}}, "PBE0-D3(BJ) against ωB97M-V": {"on_each_member's_sign": {"agree": 3, "disagree": 0}, "on_each_pair's_order": {"agree": 2, "disagree": 0, "too_close_to_tell": 1}, "mean_difference": -0.5, "mean_absolute_difference_as_percent_of_the_mean_size": 7.5, "mean_absolute_difference_in_changes_between_members_as_percent_of_their_mean_size": 26.7}, "r²SCAN-D4 against ωB97M-V": {"on_each_member's_sign": {"agree": 3, "disagree": 0}, "on_each_pair's_order": {"agree": 3, "disagree": 0}, "mean_difference": 0.0667, "mean_absolute_difference_as_percent_of_the_mean_size": 5.5, "mean_absolute_difference_in_changes_between_members_as_percent_of_their_mean_size": 18.8}, "LC-ωPBE-D3(BJ) against ωB97M-V": {"on_each_member's_sign": {"agree": 3, "disagree": 0}, "on_each_pair's_order": {"agree": 3, "disagree": 0}, "mean_difference": -0.433, "mean_absolute_difference_as_percent_of_the_mean_size": 5.9, "mean_absolute_difference_in_changes_between_members_as_percent_of_their_mean_size": 18.2}, "ωB97M-V in C-PCM against ωB97M-V": {"on_each_member's_sign": {"agree": 3, "disagree": 0}, "on_each_pair's_order": {"agree": 2, "disagree": 0, "too_close_to_tell": 1}, "mean_difference": 2.7, "mean_absolute_difference_as_percent_of_the_mean_size": 14.6, "mean_absolute_difference_in_changes_between_members_as_percent_of_their_mean_size": 56.8}}}, {"quantity": "the path's highest free energy above the separate reactants at 25 °C, in kJ/mol", "methods_and_checks": ["Each cluster is a free molecule, whose name gives the bond that breaks after a dash, or as atoms 1 and 2 of its SMILES, and one step's rate isn't a film's etch rate. The functionals' values are def2-TZVPD single points by PySCF 2.15.1, in SMD water unless another continuum is named, on B3LYP-D4's structures, which a learned potential proposed, and with B3LYP-D4's vibrations. Any CCSD(T) is Psi4 1.11's DLPNO, with MP2's correction to the basis limit and ωB97M-V's solvation. The separate reactants are the cluster alone, and the etchant with its waters, each at 1 mol/L but for water, which is pure. Every method's barrier is along the path whose top is the lowest found by ωB97M-V, though it may start from a minimum beside that path, and every method's highest free energy is on that same path, which needn't be the lowest by the other methods. These calculations missed their check against measurements. ωB97M-V's barriers are 13 kJ/mol (17%) off on average for molecules in water, and order 49 of 53 clearly different pairs rightly, but its differences are about as far off as the measured ones are large. Against films' etch rates it's 27 kJ/mol (30%) off for Si, Ge and their compounds, and 44 (54%) too low for metals' oxides. It orders only 24 of 35 clear pairs of films rightly, and wrongly makes nitride faster than silica in dilute HF, and Ge slower than Si in H₂O₂.", "A metal starts with at most four neighbours here, fewer than it has in many solids, and so may react far more easily than its film. Its levels include its uptake of water, which is taken to be fast, so they aren't like for like with a nonmetal's. It can take up only the case's own few waters, which it shares with any second metal, so it may still have too few.", "The etchant's parts start together, and the cost of bringing them together from a dilute bath is left out."], "members": [{"member": "Sn(OH)₃–OSn(OH)₂CH₃", "ωB97M-V": -44.0, "PBE0-D3(BJ)": -23.6, "r²SCAN-D4": -45.7, "LC-ωPBE-D3(BJ)": -33.7, "ωB97M-V in C-PCM": -54.6}, {"member": "Sn(CH₃)(OH)₂–OSn(OH)₂CH₃", "ωB97M-V": -36.0, "PBE0-D3(BJ)": -22.9, "r²SCAN-D4": -33.9, "LC-ωPBE-D3(BJ)": -28.9, "ωB97M-V in C-PCM": -51.6}, {"member": "Sn(CH₃)₂(OH)–OSn(OH)₂CH₃", "ωB97M-V": -31.2, "PBE0-D3(BJ)": -22.1, "r²SCAN-D4": -27.1, "LC-ωPBE-D3(BJ)": -23.7, "ωB97M-V in C-PCM": -41.0}], "agreement": {"margin": 4.0, "all methods": {"on_each_member's_sign": {"agree": 3, "disagree": 0}, "on_each_pair's_order": {"agree": 0, "disagree": 0, "too_close_to_tell": 3}}, "PBE0-D3(BJ) against ωB97M-V": {"on_each_member's_sign": {"agree": 3, "disagree": 0}, "on_each_pair's_order": {"agree": 0, "disagree": 0, "too_close_to_tell": 3}, "mean_difference": 14.2, "mean_absolute_difference_as_percent_of_the_mean_size": 38.3, "mean_absolute_difference_in_changes_between_members_as_percent_of_their_mean_size": 88.3}, "r²SCAN-D4 against ωB97M-V": {"on_each_member's_sign": {"agree": 3, "disagree": 0}, "on_each_pair's_order": {"agree": 3, "disagree": 0}, "mean_difference": 1.5, "mean_absolute_difference_as_percent_of_the_mean_size": 7.1, "mean_absolute_difference_in_changes_between_members_as_percent_of_their_mean_size": 45.3}, "LC-ωPBE-D3(BJ) against ωB97M-V": {"on_each_member's_sign": {"agree": 3, "disagree": 0}, "on_each_pair's_order": {"agree": 3, "disagree": 0}, "mean_difference": 8.3, "mean_absolute_difference_as_percent_of_the_mean_size": 22.4, "mean_absolute_difference_in_changes_between_members_as_percent_of_their_mean_size": 25.0}, "ωB97M-V in C-PCM against ωB97M-V": {"on_each_member's_sign": {"agree": 3, "disagree": 0}, "on_each_pair's_order": {"agree": 2, "disagree": 0, "too_close_to_tell": 1}, "mean_difference": -12.0, "mean_absolute_difference_as_percent_of_the_mean_size": 32.4, "mean_absolute_difference_in_changes_between_members_as_percent_of_their_mean_size": 45.3}}}, {"quantity": "the free energy of the whole reaction with the neutral reagent, between separate molecules with no explicit water at 25 °C, in kJ/mol", "methods_and_checks": ["Each cluster is a free molecule, whose name gives the bond that breaks after a dash, or as atoms 1 and 2 of its SMILES, and one step's rate isn't a film's etch rate. The functionals' values are def2-TZVPD single points by PySCF 2.15.1, in SMD water unless another continuum is named, on B3LYP-D4's structures, which a learned potential proposed, and with B3LYP-D4's vibrations. Any CCSD(T) is Psi4 1.11's DLPNO, with MP2's correction to the basis limit and ωB97M-V's solvation. The separate reactants are the cluster alone, and the etchant with its waters, each at 1 mol/L but for water, which is pure.", "Against eight measured equilibria, ωB97M-V's net reactions are 28 kJ/mol (109%) too favourable for the four in which HF replaces a borate's OH, and 6 (47%) off on average for the rest."], "members": [{"member": "Sn(OH)₃–OSn(OH)₂CH₃", "ωB97M-V": -60.9, "PBE0-D3(BJ)": -64.1, "r²SCAN-D4": -59.5, "LC-ωPBE-D3(BJ)": -58.3, "CCSD(T)": -54.7, "ωB97M-V in C-PCM": -52.4}, {"member": "Sn(CH₃)(OH)₂–OSn(OH)₂CH₃", "ωB97M-V": -75.0, "PBE0-D3(BJ)": -80.1, "r²SCAN-D4": -73.5, "LC-ωPBE-D3(BJ)": -75.0, "CCSD(T)": -68.9, "ωB97M-V in C-PCM": -67.1}, {"member": "Sn(CH₃)₂(OH)–OSn(OH)₂CH₃", "ωB97M-V": -78.4, "PBE0-D3(BJ)": -82.0, "r²SCAN-D4": -76.8, "LC-ωPBE-D3(BJ)": -75.3, "CCSD(T)": -72.9, "ωB97M-V in C-PCM": -72.4}], "agreement": {"margin": 4.0, "all methods": {"on_each_member's_sign": {"agree": 3, "disagree": 0}, "on_each_pair's_order": {"agree": 2, "disagree": 0, "too_close_to_tell": 1}}, "PBE0-D3(BJ) against ωB97M-V": {"on_each_member's_sign": {"agree": 3, "disagree": 0}, "on_each_pair's_order": {"agree": 2, "disagree": 0, "too_close_to_tell": 1}, "mean_difference": -3.97, "mean_absolute_difference_as_percent_of_the_mean_size": 5.6, "mean_absolute_difference_in_changes_between_members_as_percent_of_their_mean_size": 10.9}, "r²SCAN-D4 against ωB97M-V": {"on_each_member's_sign": {"agree": 3, "disagree": 0}, "on_each_pair's_order": {"agree": 2, "disagree": 0, "too_close_to_tell": 1}, "mean_difference": 1.5, "mean_absolute_difference_as_percent_of_the_mean_size": 2.1, "mean_absolute_difference_in_changes_between_members_as_percent_of_their_mean_size": 1.1}, "LC-ωPBE-D3(BJ) against ωB97M-V": {"on_each_member's_sign": {"agree": 3, "disagree": 0}, "on_each_pair's_order": {"agree": 2, "disagree": 0, "too_close_to_tell": 1}, "mean_difference": 1.9, "mean_absolute_difference_as_percent_of_the_mean_size": 2.7, "mean_absolute_difference_in_changes_between_members_as_percent_of_their_mean_size": 17.7}, "CCSD(T) against ωB97M-V": {"on_each_member's_sign": {"agree": 3, "disagree": 0}, "on_each_pair's_order": {"agree": 2, "disagree": 0, "too_close_to_tell": 1}, "mean_difference": 5.93, "mean_absolute_difference_as_percent_of_the_mean_size": 8.3, "mean_absolute_difference_in_changes_between_members_as_percent_of_their_mean_size": 4.0}, "ωB97M-V in C-PCM against ωB97M-V": {"on_each_member's_sign": {"agree": 3, "disagree": 0}, "on_each_pair's_order": {"agree": 2, "disagree": 0, "too_close_to_tell": 1}, "mean_difference": 7.47, "mean_absolute_difference_as_percent_of_the_mean_size": 10.5, "mean_absolute_difference_in_changes_between_members_as_percent_of_their_mean_size": 14.3}}}]}